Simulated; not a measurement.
{"formula": "ZnNiPt2O6", "space_group": "Cmmm", "property": "lattice thermal conductivity", "of": {"temperature_K": 600}, "method": {"name": "the phonons' Boltzmann equation with three-phonon, four-phonon and isotope scattering, and wave-like tunnelling between branches, on forces from r²SCAN+U", "program": "The DFT code, phono3py 4.13 and FourPhonon 1.3, with our own scripts for the force constants", "known_error": "In our test of r²SCAN near 300 K on 44 crystals that are bonded in three dimensions, it lay typically 13% above single crystals' measured values and 50% above polycrystals', and one in ten was off by a factor of 2."}, "notes": ["The conductivity is a mean over directions, for the perfect lattice as it is at 0 K, whether or not that survives to this temperature.", "The force constants were fitted to the forces in 128 randomly displaced supercells, with Born charges found by perturbation theory with r²SCAN+U.", "The strongest bonds set the cubic forces' share, which says little of a loosely held atom.", "The carriers' medians are weighted by the heat that each mode carries, and that of the free path needn't be the product of the other two. These medians follow whichever modes still carry the heat, so more scattering can raise them.", "Branches are counted from the lowest at each wavevector.", "The phonons' mesh has 910 wavevectors, and a listed mode's share of the heat is that of all its equivalent wavevectors together. The modes nearest Γ also stand for the longer waves that the mesh misses, so their shares, and those of the lowest frequencies, depend on the mesh. The four-phonon rates are sampled at random, so the lifetime and share of a mode that is scattered mostly that way can be far off.", "Tunnelling between branches is in the conductivity, and is left out of the shares of the heat and of the medians.", "The crystal is taken as perfectly ordered, and any mixing of its elements on one kind of site, as in a solid solution, would usually lower the conductivity, and greatly if their masses differ widely.", "An element's sites are numbered in the order in which the structure lists them.", "Wavevectors q are in the reciprocal axes of the conventional cell. After ≡ comes the shortest equivalent one.", "The values leave out spin–orbit coupling.", "The remaining notes are on the crystal's structure and ground state.", "In a compound of low-spin Fe, Co or Ni without moments, the gap in r²SCAN+U can be too wide as well as too narrow."], "structure": {"cell": {"a": 6.932, "b": 9.758, "c": 3.136}, "sites": [["Zn", "2a", 0, 0, 0], ["Ni", "2b", 0.5, 0, 0], ["Pt", "4f", 0.25, 0.25, 0.5], ["O", "4j", 0, 0.1448, 0.5], ["O", "8p", 0.1971, 0.3739, 0]], "relaxed_in": "r²SCAN+U (U = 2.4 eV on Ni)", "starting_structure": "a calculated one, made by putting other elements into a structure from the Materials Project or the Crystallography Open Database and relaxing it with the learned potential PET-OMat"}, "values": {"conductivity_W_per_m_K": 11, "conductivity_by_axis_W_per_m_K": {"a": 10, "b": 8.0, "c": 14}, "isotopically_pure_conductivity_W_per_m_K": 11, "conductivity_in_100_nm_grains_W_per_m_K": 6.7, "conductivity_by_axis_within_one_100_nm_grain_W_per_m_K": {"a": 5.7, "b": 4.9, "c": 9.5}, "frequency_below_which_heat_is_carried_in_100_nm_grains_cm-1": {"50%": 121, "90%": 382}, "percent_of_heat_by_the_lowest_three_branches_in_100_nm_grains": 51, "lattice_thermal_diffusivity_mm2_per_s": 3.1, "isochoric_heat_capacity_MJ_per_m3_K": 3.55, "heat_carriers": {"median_free_path_nm": 34, "median_speed_km_per_s": 3.2, "median_lifetime_ps": 10.0, "percent_of_heat_capacity_that_carries_half_the_heat": 0.76}, "frequency_below_which_heat_is_carried_cm-1": {"50%": 66, "90%": 238}, "percent_of_heat_by_frequency_cm-1": {"0 to 50": 32, "50 to 100": 29, "100 to 150": 17, "150 to 200": 10, "200 to 250": 4, "250 to 300": 1, "300 to 350": 1, "350 to 400": 1, "400 to 450": 1, "over 450": 5}, "percent_of_heat_by_branch": {"1": 17, "2": 25, "3": 25, "4": 6, "5": 6, "6": 3, "7 to 30": 18}, "modes_that_carry_the_most_heat": [{"branch": 3, "at": "q = (0, 0, 1/13)", "equivalent_wavevectors": 2, "frequency_cm-1": 51, "speed_km_per_s": 6.2, "lifetime_ps": 74, "percent_of_heat": 5.0}, {"branch": 1, "at": "q = (1/7, 0, 0)", "equivalent_wavevectors": 2, "frequency_cm-1": 18, "speed_km_per_s": 2.7, "lifetime_ps": 430, "percent_of_heat": 4.2}, {"branch": 3, "at": "q = (0, 1/5, 0)", "equivalent_wavevectors": 2, "frequency_cm-1": 45, "speed_km_per_s": 6.4, "lifetime_ps": 68, "percent_of_heat": 3.9}, {"branch": 2, "at": "q = (0, 0, 1/13)", "equivalent_wavevectors": 2, "frequency_cm-1": 22, "speed_km_per_s": 2.7, "lifetime_ps": 290, "percent_of_heat": 3.6}, {"branch": 3, "at": "q = (1/7, 0, 1/13)", "equivalent_wavevectors": 4, "frequency_cm-1": 61, "speed_km_per_s": 5.7, "lifetime_ps": 34, "percent_of_heat": 2.9}, {"branch": 2, "at": "q = (0, 1/5, 1/13)", "equivalent_wavevectors": 4, "frequency_cm-1": 36, "speed_km_per_s": 3.6, "lifetime_ps": 78, "percent_of_heat": 2.8}, {"branch": 3, "at": "q = (1/7, 0, 0)", "equivalent_wavevectors": 2, "frequency_cm-1": 42, "speed_km_per_s": 6.0, "lifetime_ps": 45, "percent_of_heat": 2.3}, {"branch": 2, "at": "q = (1/7, 1/5, 0)", "equivalent_wavevectors": 4, "frequency_cm-1": 34, "speed_km_per_s": 3.4, "lifetime_ps": 74, "percent_of_heat": 2.1}], "heat_capacity_weighted_anharmonic_linewidth_percent_of_frequency": 2.7, "that_linewidth_without_four_phonon_scattering_percent": 1.6, "cubic_forces_at_classical_thermal_displacements_percent_of_harmonic": 17, "four_phonon_percent_of_heat_carrying_phonons_scattering": 21, "tunnelling_percent_of_conductivity": 3}, "ground_state": {"method": "r²SCAN+U", "program": "dft", "energy_above_hull_meV_per_atom": 51, "magnetic_order": "none"}, "notes_on_the_results": {"notes": ["The conductivity would be 36% higher without four-phonon scattering, and unchanged in the relaxation-time approximation.", "Our own correction for the longest sound waves, which phono3py's mesh samples poorly, gives 14% of the conductivity.", "The grains' walls are taken to scatter every phonon. The conductivity in grains includes 0.35 W/(m K) of tunnelling, which was calculated again with the walls' scattering added to the modes' widths. The values by axis within one grain include tunnelling.", "Tunnelling isn't calculated again for the mean values without four-phonon scattering and with one isotope of each element, but is held at 0.35 W/(m K).", "By the fitted force constants, the lowest optical mode at Γ is 84 cm⁻¹, moving the atoms mostly along a, with 83% of its kinetic energy on Zn and 15% on Pt; and the lowest mode of the waves that double the cell, at the zone-boundary point q = (1, 0, 0) ≡ (0, 1, 0), is 41 cm⁻¹, moving the atoms mostly along c, with 83% of its kinetic energy on Pt and 17% on O (13% on O2). A mode can be low because its atoms are heavy, so these shares needn't show which atom is held most loosely.", "A separate calculation of its harmonic spectrum, by frozen waves, found no imaginary mode at its own wavevectors."]}, "run_times": {"this_property": ["Drawing of randomly displaced supercells: 2 s on 4 vCPUs (AMD EPYC).", "r²SCAN+U single point, 98 runs: from 9 s (50 atoms, 12 k-points) to 27 s (50 atoms, 36 k-points) on 16 vCPUs (AMD EPYC), summing to 20 min.", "r²SCAN+U single point, 34 runs: from 15 s (30 atoms, 18 k-points) to 29 s (30 atoms, 3×3×3 k-mesh) on 4 vCPUs (AMD EPYC), summing to 11 min.", "r²SCAN+U DFPT permittivity and Born charges with their ground state (10 atoms, 144 k-points, further k-points of its own for the field's response): 25 s on 16 vCPUs (AMD EPYC).", "phono3py and FourPhonon, phonon Boltzmann transport with three-phonon scattering and randomly sampled four-phonon processes, after a fit of force constants to given forces (10 atoms, 910 three-phonon q-points): 2.8 min on 16 vCPUs (AMD EPYC).", "Together these used 6.9 vCPU-hours."]}}